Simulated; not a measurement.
{"formula": "Ba6Sc2Al4O15", "space_group": "P2/c", "property": "point defect", "of": {"defect": "Al vacancy", "site": ["Al", "4g", 0.2226, 0.2581, 0.7715]}, "method": {"name": "r²SCAN supercell at one k-point, searched from several starting structures in PBEsol, corrected for its size, and set against HSE06's band edges", "program": "VASP 6.6.1, with our DFT code for the band edges and the permittivity, and pydefect 0.10.1 for the correction"}, "notes": ["Only the nearest neighbours are listed, so longer bonds may be left out.", "The remaining notes are on the crystal's structure and ground state.", "The gap in r²SCAN is typically 20 to 30% too narrow, by our tests."], "caution": "Some of these results are doubtful; see the notes after them.", "values": {"stable_charges": null, "transition_levels": null, "formation_energy_with_fermi_level_at_valence_band_top_eV": null, "formation_energy_with_fermi_level_in_mid_gap_eV": null}, "structure": {"cell": {"a": 7.756, "b": 5.769, "c": 18.067, "beta": 92.02}, "sites": [["Ba", "2e", 0, 0.2347, 0.25], ["Ba", "2f", 0.5, 0.1926, 0.25], ["Ba", "4g", 0.0276, 0.2475, 0.5884], ["Ba", "4g", 0.4987, 0.2533, 0.5806], ["Sc", "4g", 0.2515, 0.2496, 0.4114], ["Al", "4g", 0.2226, 0.2581, 0.7715], ["Al", "4g", 0.2492, 0.2485, 0.0535], ["O", "2e", 0, 0.7205, 0.25], ["O", "4g", 0.0563, 0.2597, 0.1037], ["O", "4g", 0.2366, 0.0038, 0.4965], ["O", "4g", 0.238, 0.4933, 0.9923], ["O", "4g", 0.2444, 0.023, 0.8347], ["O", "4g", 0.2658, 0.4843, 0.3213], ["O", "4g", 0.3174, 0.1839, 0.6902], ["O", "4g", 0.4674, 0.251, 0.0889]], "relaxed_in": "r²SCAN", "starting_structure": "a guess, made by putting other elements into another crystal's structure, and relaxing or resizing it with learned potentials"}, "ground_state": {"method": "r²SCAN", "program": "our DFT code", "energy_above_hull_meV_per_atom": 0, "magnetic_order": "none"}, "notes_on_the_results": {"notes": ["Charges from +3 to −3 were calculated, in a supercell of 108 atoms whose images lie 9.7 Å apart. There, at one mean-value k-point, away from Γ, VASP relaxed 62 defect structures with PBEsol, and then, with r²SCAN, the best at each charge that the defect held. A relaxation stops, often at its first step in the second functional, once it is predicted to gain under 4 meV more in the first or 8 meV in the second, and that gain is counted. One that runs out of steps may have up to 50 meV left. The size correction (after Kumagai and Oba) uses a static permittivity of 15 to 23 by axis. Of two sites it is on the one that is lowest at a charge of −3, by 0.24 eV in PBEsol. Its other charges were started only there, and on another site its levels may differ.", "The band edges are HSE06's, by our DFT code, 5.4 eV apart. Aligned by the mean electrostatic potential, HSE06's valence-band top lies 0.77 eV below r²SCAN's, and its conduction-band bottom 0.29 eV above r²SCAN's, whose gap is 4.32 eV with the supercell's settings. Unless it is said below, a deep level stays put while those edges move, so its depth changes by that edge's shift.", "The defect's levels aren't settled, since at a charge of −1 a run didn't finish or didn't settle.", "The study goes on without counting those runs of the defect, so none of the numbers below is settled. As the Fermi level rises through the gap, the defect's charge goes from +3 to +1, then 0, then −2, then −3. (+3/+1) lies 1.16 eV above the valence-band top and 4.22 eV below the conduction-band bottom. It takes more than one electron at once, but there the charge +2 lies 0.05 eV higher, so near that a negative U isn't shown. (+1/0) lies 1.24 eV above the valence-band top and 4.13 eV below the conduction-band bottom. (0/−2) lies 1.95 eV above the valence-band top and 3.42 eV below the conduction-band bottom. It takes more than one electron at once (negative U), and there the charge −1 lies 0.38 eV higher. (−2/−3) lies 2.19 eV above the valence-band top and 3.18 eV below the conduction-band bottom: its hole traps itself on a pair of O that were 2.57 Å apart. That comes from the closed shell's own orbital, counted from the band edge, which avoids the self-interaction that spreads such a carrier. This level moves with that edge, so HSE06's shift is no part of its depth.", "At a charge of −3, one O atom nearby moves 1.5 Å away from the site, and then has 1 Al at 1.84 Å and 3 Ba at 2.66 to 2.70 Å. At a charge of 0, with one unpaired electron and 76% of the atoms' spin on two O, one O atom nearby moves 2.4 Å, into the empty site, and then has 1 O at 1.37 Å. At a charge of +1, one O atom nearby moves 1.3 Å towards the site, and then has 2 O at 1.44 to 1.49 Å, while one other O atom moves 1.2 Å. At a charge of +3, one O atom nearby moves 2.0 Å away from the site, and then has 1 O at 1.54 Å, while 2 other O atoms move 1.2 to 1.5 Å, and 5 atoms have between them formed 3 O–O bonds of 1.46 to 1.54 Å. At a charge of −2 the defect has the trapped hole. It is shared by two O, which close from 2.57 to 2.25 Å and hold 53% and 33% of its orbital.", "Formation energy, not settled: 0.74 eV with the Fermi level in mid-gap (−0.84 eV at the valence-band top and −7.32 eV at the conduction-band bottom), under the conditions of growth that favour the defect most, with a chemical potential, counted from the element at 0 K, of −7.38 eV for Al, in equilibrium with O₂ gas at 1000 K and 1 bar, solid Ba₄Al₂O₇ from the Materials Project and solid Ba₇Sc₆Al₂O₁₉ from the Materials Project. Under the conditions that favour it least, it costs 7.07 eV more. Where the energy is below zero, the defect would form until it had moved the Fermi level.", "At a charge of 0 the defect can capture an electron from the conduction-band bottom, which frees 3.05 eV. Its luminescence isn't settled, since its levels aren't, so these numbers are only for information. The atoms then move, by 8.5 amu^½ Å in mass-weighted distance, and give 0.88 eV to phonons, so the emission peaks at 2.17 eV. Of that relaxation, 0.31 eV is the correction for the cell's size, mostly for the ions' polarisation beyond it. The motion and its forces are only those within the cell. By the forces that set off that motion, the phonons' mean energy is 99 meV, and so the Huang–Rhys factor is 8.9. That makes the band 0.69 eV wide at half its height in the cold, and 0.71 eV at 300 K. The two states' parabolas cross 1.3 eV up, which is the classical barrier to capture without light. Any error in HSE06's gap passes into these energies. This capture is at the level (0/−1), 2.32 eV above the valence-band top and 3.05 eV below the conduction-band bottom. That isn't among the levels above, since the state at a charge of −1 misses being stable by 0.38 eV where it comes nearest. In that state, one O atom nearby moves 2.2 Å, into the empty site, and then has 1 O at 1.50 Å, while 2 other O atoms move 1.2 to 1.4 Å.", "At a charge of −1 at least one starting structure didn't settle, or rearranged the whole cell, and is left out. At a charge of −1 or above, the vacancy's holes can bond the anions around it in many ways. So further starting structures brought those anions together, or moved one towards the empty site. The most promising new structures, if any, were also relaxed in r²SCAN, and count where it finds them clearly lower. A still lower one isn't ruled out."], "on_the_method": {"known_error": "This sort of defect wasn't checked systematically, but donors' levels deeper than 0.1 eV were 0.4 eV from measured ones on average, and anion vacancies' 0.6 eV; formation energies were 0.5 eV off for Schottky and Frenkel pairs, nearly all in halides, and a like calculation of neutral oxygen vacancies was 0.8 eV off."}}, "run_times": {"this_property": ["Our DFT code, r²SCAN single point (54 atoms, 12 k-points): 7 s on 16 vCPUs (AMD EPYC).", "Our DFT code, HSE06 single point with band energies (54 atoms, 8 k-points, bands at 1 k-point): 4.2 min on 32 vCPUs (Intel Xeon).", "Our DFT code, r²SCAN single point with band energies (54 atoms, 30 k-points, bands at 4 k-points): 17 s on 16 vCPUs (Intel Xeon).", "Our DFT code, r²SCAN DFPT Γ-point phonons, permittivity and Born charges with their ground state (54 atoms, 12 k-points, further k-points of its own for the field's response): 2.6 min on 16 vCPUs (AMD EPYC).", "pydefect, finite-size charge corrections, 75 runs: 2 to 8 s each on 4 vCPUs, summing to 3.8 min.", "Its runs, timed or not, include those on the perfect crystal, and any on an element, but not those behind its hull of competing phases."]}}